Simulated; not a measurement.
{"film": "amorphous Ga–Sn–Zn oxide (Ga:Sn:Zn = 1:2:4)", "defect": "one added H", "series": "Added H atoms in amorphous Ga–Sn–Zn oxide (Ga:Sn:Zn = 1:2:4), from site to site", "method": "Plane-wave PAW DFT in our DFT code, at the one k-point (¼, ¼, ¼) and at the film's own fixed lattice. r²SCAN found the structures, with the middle of a smooth cutoff at 330 eV in the searches and then at 540 eV. HSE06, DD-PBE0 and HISS are single points at those structures, at 510 eV. DD-PBE0 has 1/ε∞ = 0.275 of exact exchange, by the film's calculated ε∞, and HISS is a double range-separated hybrid. An even number of electrons was relaxed without spin, and then tested for a lower magnetic state in r²SCAN, but in the hybrids only at saddles with a narrow gap. \"HSE06, relaxed\" is no single point, but has each structure converged again in HSE06. At each charge DFT relaxed starting structures about the site, and for a full shell that stayed there a learned potential proposed more. The lowest form at the site was taken, which needn't be the lowest in the cell. Where hops were searched, it then settled, step by step, into any lower minimum that it reaches with its electrons kept, either over less than 0.2 eV or, if that minimum is no hop away, by a way no higher than its lowest hop. Values are for the settled form unless they say otherwise. H was searched throughout one sphere, of radius 3.5 Å about an O, so its forms lie at different places. At +1 it's a hydroxyl. At −1 it was searched as H⁻ on metal, and separately as a hydroxyl beside two electrons that metals trap within 4.2 Å of the H, and a level takes the lower of those in each method unless it says otherwise. That second search mostly began by drawing two metals together as the O between them made way, or by making room for a lone pair on any Sn, Sb or Ge. It had no learned potential, hops or settling, so how fast its form arises is unknown, and charge 0 wasn't started from it. A formation energy has the Fermi level at the conduction edge, counts O from ½O₂ and H from ½H₂ at rest, and has Kumagai and Oba's correction for a charge's images. A level (q/q′) is the Fermi level at which those charges tie. Levels are counted from the same method's conduction edge in the perfect cell, with its atoms at rest, so a negative one is in the gap and a positive one in the band. That edge is at Γ, from a 2×2×2 mesh. Electrons that spread over more than a quarter of the atoms are the band's, and give no value. Atoms' shares and charges, lengths and harmonic wavenumbers are r²SCAN's. A free energy adds the ideal gas and three modes for each atom that comes or goes, and no other change in the film's vibrations or edges. To see whether the glass itself had relaxed, each full shell's form was undone, with any missing O put back in the best of up to 25 holes. A form one hop away wasn't, and may include such a gain. It's the end of one of the lowest few hops, and others may end lower. A metal counts as bonded to O and to H within 2.35 and 2.2 Å for Ga, 2.6 and 2.35 Å for Sn and 2.5 and 2.25 Å for Zn. A bond to O is broken or made if it passes that by 0.15 Å on both sides. Coordinates are in Å from the O, the vacant site, the H or the middle of two H.", "film's_making": "The film is modelled by 6 cubic and periodic cells of 165 atoms, with no surface and no hydrogen of their own. They're fully oxidised (Ga at +3, Sn at +4, Zn at +2), so no cation dopes them, and they have no carriers. A learned potential cooled each from a melt, at 30 K/ps from 1,900 to 700 K, at no pressure. Its cations began mixed at random, and cells so small can't show whether they would separate. r²SCAN relaxed the cells to zero pressure, though a cube keeps a shear stress, mostly of 1 to 2 GPa, and aged them: it put a vacancy (neutral, and +2) or a proton at each O, or a hydride beside each metal atom, relaxed, undid that and relaxed again, and kept forms that were over 0.04 eV lower with no O–O or metal–metal bond. A wider search can still find lower ones. A sputtered or ALD film isn't made so, and its structure may differ.", "known_errors": "A random sample of defects was repeated, across some tens of amorphous oxides of In or Sn with various other cations. At the same structures, 34 r²SCAN levels differed in VASP by 0.03 eV, and 70 formation energies by 0.05 (root mean squares; 2 and 4% of the gap). From each method's conduction edge, 136 levels lay on average 0.53 eV higher in r²SCAN than in the RPA with G₀W₀'s edge, and 0.38 higher in HSE06 (20 and 14% of G₀W₀'s gap). DD-PBE0's and HISS's differed from the RPA's by 2 and 4% of it (root mean squares), though their gaps are 19 and 23% wider. None of those was a one-electron level, or that of a hydroxyl's own search. At 16 sites in ten oxides with other cations than In, Ga and Zn, about 50% more starts were added to r²SCAN's search for a hydroxyl at −1. Fourteen kept their energy within 0.05 eV. One came out 0.09 eV higher, and one 0.74 lower, which lowers its level by about a third of r²SCAN's gap. The following tests are of the same methods in amorphous In–Ga–Zn oxides. At 34 sites r²SCAN's search was repeated with twice the effort and another seed. Of their 60 forms, 49 kept their energy within 0.05 eV. Seven came out lower, by up to 0.4 eV (about 30% of r²SCAN's gap), and four higher, by up to 0.75. Forms in five compositions were relaxed again in cells eight times as large, in r²SCAN at the lower cutoff and with no new search. Some bare vacancies then gave their electrons to the band, and fell by 0.4 to 1.5 eV (30% of r²SCAN's gap or more), so the small cell can hold forms that a film wouldn't. They were all three neutral ones whose filled level lay within 0.3 eV of the conduction edge, three of 13 from there to 0.7, and seven of nine at +1 within 0.6, but none of 13 deeper forms. With electrons kept at the defect, 39 levels moved by 0.05 eV (root mean square; 4% of that gap), and 81 formation energies by 0.06, but 20 others, in which more than five atoms move over 0.5 Å, by 0.18 (15%). Those tests were made before the hydroxyl was searched at −1. With about twice the starts its energy stayed within 0.05 eV at 17 of 24 sites, fell at six, by up to 0.3 eV (about 25% of r²SCAN's gap), and rose at one, by 0.4. A site then also starts from the whole cell's other minima, which lowered about one in eight, by a median of 0.3 eV and up to 1.2. Others may be missed by as much. In cells eight times as large, 20 forms with two electrons trapped beside one H were relaxed again too. Five of the nine whose filled level lay over r²SCAN's conduction edge or within 0.3 eV of it gave them to the band, but none of 11 deeper ones. With their electrons kept, their levels moved by 0.05 eV (root mean square; 3% of r²SCAN's gap). With the hydroxyl, 13 r²SCAN levels differed in VASP by 0.02 eV (2% of the gap), and 11 lay on average 0.57 eV over the RPA's, HSE06's 0.36 over, DD-PBE0's 0.04 under and HISS's 0.06 over (19, 12, 1 and 2% of G₀W₀'s gap). The correction for images puts its whole charge at the H, which by a model of two point charges lowers its level by about 0.02 eV.", "lab_check": "Nothing that this method gives for defects in this film has been checked against measurements. Against six measured amorphous oxides with Sn or Mg, HSE06's gaps were on average 31% too narrow, and HISS's and DD-PBE0's 12 and 15% off (root mean squares). What follows is of the same method in oxides of In, Ga and Zn alone. We found no measured thermodynamic level or formation energy of this defect in an amorphous film, so those and their trends with composition are unchecked. r²SCAN and HSE06 make H a shallow donor in crystalline ZnO, In₂O₃ and β-Ga₂O₃, as H or muonium is observed to be, while DD-PBE0 and HISS put its (+1/−1) level 0.3 eV under β-Ga₂O₃'s conduction edge. In dense amorphous InGaZnO₄ each method makes the lowest H⁺ stabler than the lowest H⁻ up to the conduction edge, in all eight cells, and in HSE06 no neutral atom was stable at any of 58 sites, as measured carriers and muons imply. A hydroxyl beside two trapped electrons, which was searched after that check, is stabler than the cell's lowest H⁺ at the edge in one of them in DD-PBE0 and HISS, and in none in r²SCAN or HSE06. With no bar set, H⁻'s filled level there (at the 50 or so sites where it stood out from the valence band) was on average 27% shallower in HSE06 than a measured state that grows with H but may be OH's, and 3 to 6% deeper in HISS and DD-PBE0. Five of hydrogen's harmonic wavenumbers in crystalline ZnO and In₂O₃ were 5.3% from measured ones in r²SCAN (root mean square, with the stretches' anharmonicity taken out), which just misses our bar of 5%. HSE06's gap of amorphous InGaZnO₄ is 21% under measured ones, and DD-PBE0's and HISS's are 8 to 9% over.", "cell": {"atoms": "Ga10 Sn20 Zn40 O95", "side_Å": 12.68, "film's_density_g/cm³": 5.86}, "site": "cell 6, site 159, an O that was chosen at random, apart from its cell's others", "cell's_gap_eV": {"r²SCAN": 1.36, "HSE06": 2.51, "DD-PBE0": 3.46, "HISS": 3.43, "HSE06, relaxed": 2.58}, "calculated_static_permittivity_in_the_correction": 13.1, "charges": [{"charge": "+1", "starting_structures": "55, of which 4 went to another place or bonding", "hydrogen_is": "a hydroxyl", "hydrogen": [{"nearest_O_Å": 0.972, "next_O_Å": 2.25, "between_those_O_Å": 3.22, "nearest_O's_metals": "Zn at 2.02 Å (4 O), Sn at 2.06 Å (6 O)", "Bader_charge_e": 0.59}], "from_the_chosen_site_Å": 3.25, "film's_change": {"furthest_move": "O by 0.94 Å", "move_over_0.5_Å": "1 O and 2 Zn", "bonds_broken": "1 Zn–O", "bonds_made": "1 Zn–O"}, "atoms_within_3.5_Å_xyz": "H 0.00 0.00 0.00; O -0.80 0.42 -0.37; O 1.64 -1.26 0.91; Sn -0.43 2.44 -0.21; Zn -1.68 -0.94 -1.57; O 1.07 2.06 1.22; O -0.49 -2.35 -1.13; Zn 0.25 -2.57 0.65; O 1.02 2.20 -1.62; Ga 2.95 -1.18 -0.42; O -2.63 -0.72 1.78; O -1.50 2.63 1.52; O 3.33 0.60 -0.54; Zn -1.21 -1.41 2.90; Zn -2.83 1.15 1.61", "H's_wavenumbers_cm⁻¹": [3633, 1063, 570], "formation_energy_eV": {"r²SCAN": -1.22, "HSE06": -1.05, "DD-PBE0": -0.67, "HISS": -0.77, "HSE06, relaxed": -0.99}, "of_which_the_images'_correction_in_r²SCAN_eV": 0.11}, {"charge": "0", "searched_without": "any start from the hydroxyl beside trapped electrons, which with one electron may be a form too, and the lowest", "starting_structures": "2, of which 1 trapped their charge elsewhere in the film and 1 gave electrons to the conduction band", "no_form": "r²SCAN found none here, and the hybrids weren't tried."}, {"charge": "−1", "searched_as": "H⁻ on metal", "starting_structures": "45, of which 9 went to another place or bonding and 8 gave electrons to the conduction band", "hydrogen_is": "H on metal", "hydrogen": [{"nearest_O_Å": 2.463, "its_metals": "Ga at 1.60 Å (3 O), Zn at 1.77 Å (3 O)", "Bader_charge_e": -0.42}], "from_the_chosen_site_Å": 3.25, "film's_change": {"furthest_move": "O by 1.74 Å", "move_over_0.5_Å": "2 O and 1 Zn", "bonds_broken": "1 Ga–O and 2 Zn–O", "bonds_made": "1 Ga–O and 2 Zn–O"}, "atoms_within_3.5_Å_xyz": "H 0.00 0.00 0.00; Ga 1.30 0.27 -0.89; Zn -0.47 -1.42 0.95; O -2.13 -1.24 0.08; O 0.38 0.85 2.44; O 2.49 1.01 0.29; O 2.03 -1.36 -1.21; Zn 2.10 0.02 1.83; Zn -0.15 2.47 1.37; O 1.16 1.30 -2.37; O -0.92 2.97 -0.38; O -1.65 0.76 -2.62; O 0.27 -3.23 0.64; O -0.41 -2.58 -2.06; O -1.00 -1.51 2.81; Ga -2.09 -2.36 -1.32; Zn -1.46 0.50 3.14", "H's_wavenumbers_cm⁻¹": [1817, 851, 638], "formation_energy_eV": {"r²SCAN": 0.97, "HSE06": 0.88, "DD-PBE0": 0.45, "HISS": 0.43, "HSE06, relaxed": 0.85}, "of_which_the_images'_correction_in_r²SCAN_eV": 0.09, "to_add_for_a_free_energy_eV": {"for its H, against 0.05 bar of H₂": {"100 °C": 0.32}}}, {"charge": "−1", "searched_as": "a hydroxyl beside two trapped electrons", "starting_structures": "98, of which 41 gave electrons to the conduction band, 13 went to another place or bonding and 2 trapped their charge elsewhere in the film. The structure given was relaxed from a minimum of another search in this cell", "hydrogen_is": "a hydroxyl", "hydrogen": [{"nearest_O_Å": 1.014, "next_O_Å": 1.59, "between_those_O_Å": 2.53, "nearest_O's_metals": "Ga at 1.87 Å (4 O), Zn at 1.99 Å (4 O)", "Bader_charge_e": 0.62}], "trapped_electrons": {"of_the_highest_filled_level": "Sn with 3 O has 31% (and gains 1.02 e)"}, "from_the_chosen_site_Å": 2.88, "film's_change": {"furthest_move": "O by 1.51 Å", "move_over_0.5_Å": "5 O and 1 Zn", "bonds_broken": "1 Ga–O, 1 Sn–O and 2 Zn–O", "bonds_made": "4 Zn–O"}, "atoms_within_3.5_Å_xyz": "H 0.00 0.00 0.00; O -0.20 0.97 -0.20; O 0.75 -1.12 0.85; Ga -1.78 1.32 0.74; Sn 2.04 0.32 1.27; Zn -0.15 1.34 -2.16; O -2.18 -0.26 1.64; Zn -0.44 -0.97 2.57; Zn 0.59 -2.80 -0.23; Zn 2.37 -0.49 -1.85; O 0.85 0.65 2.90; O 1.48 -2.19 -1.80; O -1.80 0.31 -2.63; O 0.92 0.05 -3.09; O -1.30 -3.02 0.21; O 3.28 0.13 -0.30; O 2.37 2.29 0.74; Sn -0.83 -1.50 -3.01", "H's_wavenumbers_cm⁻¹": [2762, 1236, 1035], "trapped_electrons'_Kohn–Sham_level_eV": {"r²SCAN": -0.31, "HSE06": -0.97, "DD-PBE0": -1.82, "HISS": -1.54, "HSE06, relaxed": -1.02}, "formation_energy_eV": {"r²SCAN": 0.25, "HSE06": -0.08, "DD-PBE0": -0.5, "HISS": -0.51, "HSE06, relaxed": -0.12}, "of_which_the_images'_correction_in_r²SCAN_eV": 0.07, "relaxed_at_+1,_in_r²SCAN_at_the_lower_cutoff": {"over_the_form_given_at_+1_eV": 0.59, "film's_furthest_atom_from_its_first_place_Å": 1.01}}], "level_(+1/−1)_from_the_conduction_edge_eV": {"r²SCAN": 0.73, "HSE06": 0.49, "DD-PBE0": 0.08, "HISS": 0.13, "HSE06, relaxed": 0.44}, "that_level_with_each_form_at_−1_eV": {"searched as H⁻ on metal": {"r²SCAN": 1.09, "HSE06": 0.96, "DD-PBE0": 0.56, "HISS": 0.6, "HSE06, relaxed": 0.92}, "searched as a hydroxyl beside two trapped electrons": {"r²SCAN": 0.73, "HSE06": 0.49, "DD-PBE0": 0.08, "HISS": 0.13, "HSE06, relaxed": 0.44}}, "stable_charge_at_the_conduction_edge,_before_any_hop": {"r²SCAN": "+1", "HSE06": "+1", "DD-PBE0": "+1", "HISS": "+1", "HSE06, relaxed": "+1"}, "those_methods_agree_on_it": true, "notes": ["In the first form at −1, the film doesn't go back once the defect is undone, but in r²SCAN stays 0.24 eV over where it began."], "note_on_the_runs": "A run of rough relaxations has up to four, with the time of all and the steps of the longest.", "run_times": ["rough r²SCAN relaxations of a search, in our DFT code, 59 runs (165 to 166 atoms): 55 to 2,209 s each on 4 vCPUs (AMD EPYC, AMD EPYC 9755, Intel Xeon).", "relaxations with a learned potential, and not DFT, 2 runs (166 atoms): 6 to 10 s each on one shared H100.", "r²SCAN relaxation and single point, in our DFT code, 7 runs (165 to 166 atoms): 180 to 361 s each on 8 vCPUs (AMD EPYC, Intel Xeon).", "single points in HSE06, DD-PBE0, HISS, with the search for lower states, in our DFT code, 3 runs (165 to 166 atoms): 606 to 1,429 s each on 16 vCPUs (AMD EPYC, Intel Xeon).", "HSE06 relaxation and single point, in our DFT code, 3 runs (165 to 166 atoms): 431 to 694 s each on 16 vCPUs (AMD EPYC, Intel Xeon).", "r²SCAN force constants by finite differences, in our DFT code, 3 runs (166 atoms): 353 to 717 s each on 8 vCPUs (AMD EPYC 9755, Intel Xeon).", "the molecule H₂ in each method, in our DFT code (2 atoms): 149 s on 8 vCPUs (AMD EPYC).", "single points in HSE06, DD-PBE0, HISS, with the search for lower states, in our DFT code (166 atoms): 41 s on one H100.", "HSE06 relaxation and single point, in our DFT code (166 atoms): 23 s on one H100.", "single points in r²SCAN, HSE06, DD-PBE0, HISS, with the search for lower states, in our DFT code (165 atoms): 2,786 s on 32 vCPUs (AMD EPYC).", "single points in HSE06, with the search for lower states, in our DFT code (165 atoms): 42 s on one H100."]}